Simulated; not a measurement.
{"formula": "Ba3AlN3", "space_group": "P6_3/m", "property": "electric field gradients and quadrupole couplings", "method": {"name": "r²SCAN", "program": "dft", "known_error": "In our tests on 74 crystals, 83 quadrupole couplings of various elements lay typically 10% from the measured ones, and within 25% four times in five, though small ones can be far off."}, "notes": ["The gradients are for atoms at rest. Vzz is the tensor's principal value of largest size. A coupling is the size of eQVzz/h, for the isotope's tabulated quadrupole moment Q (Stone, IAEA, INDC(NDS)-0833, 2021)."], "structure": {"cell": {"a": 8.16, "c": 5.632}, "sites": [["Ba", "6h", 0.3623, 0.0647, 0.25], ["Al", "2c", "1/3", "2/3", 0.25], ["N", "6h", 0.1211, 0.6915, 0.25]], "relaxed_in": "r²SCAN", "starting_structure": "a calculated one from the Materials Project"}, "values": {"sites": {"Ba": {"Vzz_1e21_V_per_m2": 20.4, "asymmetry": 0.13, "isotope": "137Ba", "quadrupole_coupling_size_MHz": 116, "highest_NQR_line_MHz": 58.4}, "Al": {"Vzz_1e21_V_per_m2": 7.01, "asymmetry": 0.0, "Vzz_axis": "along c", "isotope": "27Al", "quadrupole_coupling_size_MHz": 24.8, "highest_NQR_line_MHz": 7.45}, "N": {"Vzz_1e21_V_per_m2": -1.94, "asymmetry": 0.17, "isotope": "14N", "quadrupole_coupling_size_MHz": 0.957, "highest_NQR_line_MHz": 0.758}}}, "ground_state": {"method": "r²SCAN", "program": "dft", "energy_above_hull_meV_per_atom": 79, "magnetic_order": "none"}, "notes_on_the_results": {"notes": ["By Löwdin's projections, Al's p orbital along the axis of Vzz holds 0.53 electrons, and the two across it 0.54 each on average. These counts move charge from anions to cations, so they compare only between sites with like neighbours, and to about 0.03 electron. In our tests an imbalance of under 0.2 electron followed the gradient poorly.", "The remaining notes are on the crystal's structure and ground state.", "Another structure of this formula, one built by analogy with a form of Ca₃AlN₃, in space group P2_1/c, lies 22 meV per atom below the crystal.", "At its size, the gap in r²SCAN is typically 20 to 40% too narrow, by our tests, and can be under half the real one."]}, "run_times": {"this_property": ["r²SCAN single point with electric field gradients (14 atoms, 175 k-points): 21 s on 4 vCPUs (Intel Xeon).", "r²SCAN single point (14 atoms, 175 k-points): 13 s on 4 vCPUs (AMD EPYC).", "Together these used 2.3 vCPU-minutes."]}}